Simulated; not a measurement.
{"formula": "CsAuCl3", "space_group": "I4/mmm", "property": "the paramagnet's gap, local moments and mass enhancement, from its d electrons' repulsion", "method": {"name": "DFT+DMFT, starting from the crystal as relaxed in r²SCAN+rVV10", "program": "w2dynamics 1.1.5; Quantum ESPRESSO 7.5; TRIQS 4.0.2", "settings": {"double_counting": "following", "bands": "pbesol", "kelvin": 600, "anion_u": true}, "run_in": "PBEsol+DMFT at 600 K", "by_quantity": ["band gap: PBEsol+DMFT at 600 K, paramagnetic"], "in_general": "Dynamical mean-field theory solves open d shells' density–density repulsion by quantum Monte Carlo, without magnetic order, spin–orbit coupling or correlations between atoms. It starts from DFT, with a fixed U lowering anions' p levels. U is from linear response (±0.5 eV), and J 70% of the atom's. Gaps are mostly within 1 eV of measurement (Fe₂O₃'s is nearly doubled), γ within about threefold. Some Mott insulators stay metallic. This calculation starts from PBEsol's bands. In our tests, whose pseudopotentials kept their model core charges, its gaps on r²SCAN's and PBEsol's bands differed by up to about 0.8 eV, either way. On r²SCAN's bands with those pseudopotentials, over a third of the high-spin oxides of Mn, Fe and Co didn't settle, and so got no values. On PBEsol's, the fluoride MnF₂'s gap is 2 to 4 eV too narrow. Quantum ESPRESSO gives the bands and U. TRIQS gives the orbitals and lattice sums, and w2dynamics the Monte Carlo, which TRIQS repeats. Our own scripts run the loop, fit the self-energy, and derive gaps, masses and γ.", "caveats": ["A broad band may give none, though it holds many states. The gap is found from a self-energy that is continued from imaginary frequencies, so gaps that differ by under about 0.4 eV may differ only by noise.", "Hund's coupling, the double counting and the use of a U on anions were chosen here to suit measured gaps, masses and heat capacities, perhaps including this crystal's."]}, "structure": {"cell": {"a": 7.342, "c": 10.799}, "sites": [["Cs", "4d", 0, 0.5, 0.25], ["Au", "2a", 0, 0, 0], ["Au", "2b", 0, 0, 0.5], ["Cl", "4e", 0, 0, 0.2143], ["Cl", "8h", 0.2744, 0.2744, 0]], "relaxed_in": "r²SCAN+rVV10", "starting_structure": "a measured one from the Crystallography Open Database"}, "values": {"paramagnet's_state_by_DMFT_(insulator_semimetal_bad_metal_damped_metal_or_Fermi_liquid)": "insulator", "paramagnet's_gap_by_DMFT_in_eV": 0.6, "magnetic_ions'_share_of_the_states_at_the_poorer_edge_of_the_gap_by_DMFT_taken_as_0_if_there_is_no_gap_or_a_wide_band_sets_it_in_%": 0, "mass_enhancement_by_DMFT": null, "electronic_heat_capacity_coefficient_γ_by_DMFT_per_formula_unit_in_mJ/(mol_K²)": null, "paramagnet's_largest_lasting_local_moment_along_one_axis_by_DMFT_in_μB": 0.0, "largest_instantaneous_local_moment_along_one_axis_by_DMFT_in_μB": 0.73}, "notes_on_the_results": {"notes": ["DFT+DMFT of the paramagnet at 600 K, by w2dynamics and TRIQS on Quantum ESPRESSO's PBEsol bands without spin. The p levels are lowered by a fixed U, from linear response in other compounds: 4 eV on Cl. The d shells have U from linear response and J at 70% of the free atom's: 5.3 and 0.66 eV for Au1; 4.8 and 0.66 eV for Au2. Spin–orbit coupling is left out, though in Au it can decide the state.", "The paramagnet is an insulator, with a gap of 0.6 eV, where the bands have a gap of 0.3 eV. In their nearest 0.5 eV, the main bodies of states are 34% Au1 d and 5% Au2 d on the filled side and 7% Au1 d and 29% Au2 d on the empty one.", "Au1's d shell holds 9.73 electrons with its share of the bonds (9.56 in the bands), and that number fluctuates by ±0.47. Electrons in each orbital, lowest level first (z lies about along the site's two shortest bonds, and x across those, towards a neighbouring Cl): t₂g (dxy) 2.00; t₂g (dxz and dyz) 2.00 × 2; eg (dx²−y²) 1.95; eg (dz²) 1.78.", "Au1's moment is 0.51 μB at any instant, as a root mean square along one axis, and 0.01 μB of that lasts rather than being screened. Its d states peak at about −5.6, −4.5, −3.6 and −2.0 eV from the middle of the gap.", "Au2's d shell holds 9.36 electrons with its share of the bonds (9.32 in the bands), and that number fluctuates by ±0.62. Electrons in each orbital, lowest level first (x and y lie about along the site's four shortest bonds): dxy 2.00; dxz and dyz 2.00 × 2; dz² 1.95; dx²−y² 1.41.", "Au2's moment is 0.73 μB at any instant, as a root mean square along one axis, and 0.02 μB of that lasts rather than being screened. Its d states peak at about −5.5, −4.6, −2.3 and +0.8 eV from the middle of the gap. Peaks that lie over 1 eV away are rough, and may merge. A broad band may give none, though it holds many states. The gap is found from a self-energy that is continued from imaginary frequencies, so gaps that differ by under about 0.4 eV may differ only by noise."]}, "run_times": {"this_calculation": ["Quantum ESPRESSO, DFPT@PBEsol linear-response Hubbard U with its ground state, 2 runs (10 atoms): 67 s (1 perturbed atom, coarse k- and q-meshes) and 6.6 min (2 perturbed atoms, coarse k-mesh, q-mesh spanning at least 12 Å) on 16 vCPUs."]}}